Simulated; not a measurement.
{"formula": "LaMg14Al", "space_group": "Amm2", "property": "optical response and colour of a metal", "method": {"name": "r²SCAN", "program": "dft", "known_error": "In our tests on 21 metals, its reflectance near 633 nm missed the measured one by 4 percentage points in the median, but by 19 to 28 in copper, TiN and AuAl₂, and in an earlier test by 38 in VN."}, "notes": ["The spectrum is that of independent particles, without local fields or spin–orbit coupling. The free electrons' damping isn't calculated, but taken as 0.1 eV. The transitions between bands are smeared by 0.1 eV, and their lifetimes, which would smooth peaks and dips, are left out.", "A reflectance is a flat surface's at normal incidence, and the colour is that of its mirror reflection in daylight. They and ε are means over polarisations. The film is free-standing and has that mean ε, and the sunlight is AM1.5G. The sphere is far smaller than the wavelength, and a value for a range is a mean over photon energy.", "r²SCAN misplaces the f levels of La, so the transitions from or to them are unreliable.", "The lowest plasmon is taken as the first energy at which ε₁ rises through zero with an ε₂ under 2, or under 5 if that zero is sharp. The strongest peak of energy loss can lie far higher. Over 8 eV ε₁ often grazes zero, so the plasmon can be many eV wide, and another zero could have counted. Its energy hasn't been tested against measurement."], "caution": "The crystal's structure or ground state is in some doubt; see the notes after the results.", "structure": {"cell": {"a": 10.283, "b": 6.374, "c": 11.501}, "sites": [["La", "2a", 0, 0, 0], ["Mg", "2b", 0.5, 0, 0.0117], ["Mg", "2b", 0.5, 0, 0.5098], ["Mg", "4c", 0.2308, 0, 0.3553], ["Mg", "4c", 0.2618, 0, 0.8437], ["Mg", "4d", 0, 0.2434, 0.7492], ["Mg", "4e", 0.5, 0.243, 0.2624], ["Mg", "8f", 0.2556, 0.249, 0.5999], ["Al", "2a", 0, 0, 0.5257]], "relaxed_in": "r²SCAN", "starting_structure": "a calculated one from the Alexandria database"}, "values": {"unscreened_plasma_energy_of_free_electrons_eV": 4.13, "least_unscreened_plasma_energy_over_polarisations_eV": 3.11, "polarisation_of_plasmon_and_onset": "along c", "lowest_plasmon_eV": 11.14, "interband_onset_eV": null, "reflectance_percent": {"450 nm": 84, "550 nm": 82, "633 nm": 82, "650 nm": 82}, "permittivity_at_633_nm": {"ε1": -27, "ε2": 17}, "interband_ε2": {"0.5 eV": 148, "0.75 eV": 98, "1 eV": 78, "1.25 eV": 54, "1.5 eV": 34, "2 eV": 16, "3 eV": 4.5, "5 eV": 1.4}, "plasmonic_quality_−ε1/ε2_at_633_nm": 1.5, "colour_CIELAB": {"L*": 93, "a*": 0, "b*": -1, "C*": 1}, "sunlight_absorbed_by_an_opaque_piece_percent": 18, "daylight_through_a_10_nm_film_percent": 21, "width_of_hyperbolic_range_eV": 0.0, "absorption_of_a_small_sphere_in_water_um2_per_um3": {"400 to 700 nm": 8.6, "700 to 1350 nm": 2.0}, "mean_interband_ε2_from_800_to_2500_nm": 77}, "ground_state": {"method": "r²SCAN", "program": "dft", "energy_above_hull_meV_per_atom": 81, "magnetic_order": "none"}, "notes_on_the_results": {"notes": ["The free electrons' plasma energy is 4.13 eV (3.1 along a, 4.5 along b and 4.6 along c). The plasmon is given for light polarised along c, where the crystal conducts best. With the transitions between bands, the lowest plasmon lies at 11.14 eV, where that polarisation's ε₁ rises through zero and ε₂, with the free electrons' part, is 0.11.", "For light polarised along c, the ε₂ of the transitions between bands is already over 1 at 0.3 eV, the lowest energy that is looked at, so no onset is given. A clear window, in which it stays under 1 just above the plasmon, is looked for only where the plasmon lies under 5 eV.", "At 633 nm, depending on the polarisation, it reflects 84% along a, 80% along b and 81% along c, a contrast of 4 points.", "The absorption of a small sphere of it in water has no strong, clear peak between 0.5 and 5 eV, but rises to 321 μm² per μm³ by 5 eV. The sphere's plasmon needs ε₁ near −3.5 and a small ε₂.", "From 0.67 eV to 0.88 eV, ε₁ is negative for one polarisation and positive for another. But to count as hyperbolic it has to be larger in size than ε₂ in both, and no such range is 0.05 eV wide. Within that stretch it comes nearest at 0.76 eV, where ε is 4.6 + 103i along a, −60 + 96i along b and −63 + 103i along c.", "The remaining notes are on the crystal's structure and ground state.", "Learned potentials relaxed some other structures of this formula and put them higher, and DFT didn't calculate them, so one may still be lower."]}, "run_times": {"this_property": ["r²SCAN single point with independent-particle optics (16 atoms, 180 k-points, 90-point k-mesh for the optics, 199 bands, k·p interpolation between the k-points): 50 s on 16 vCPUs (AMD EPYC)."]}}